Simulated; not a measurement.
{"formula": "CaZn3", "space_group": "Cmcm", "property": "plasma frequency and Fermi velocity", "method": {"name": "r²SCAN", "program": "The DFT code and BoltzTraP2 26.3.1", "known_error": "In our tests on 28 metals, its plasma frequencies missed the measured ones by 13% in the median and were mostly too high, most of all in the magnets Fe and FeSn, at 1.7 and 2.6 times the measured."}, "notes": ["BoltzTraP2 interpolated the bands from 4564 irreducible k-points. The sums over the Fermi surface are at 300 K, without spin–orbit coupling. The plasma frequency is Drude's, unscreened. All electrons are taken to have one mean free path λ, which isn't calculated. Correlations that make electrons heavier are left out."], "structure": {"cell": {"a": 4.379, "b": 10.005, "c": 6.835}, "sites": [["Ca", "4c", 0, 0.0784, 0.25], ["Zn", "4c", 0, 0.7847, 0.25], ["Zn", "8f", 0, 0.3691, 0.0623]], "relaxed_in": "r²SCAN", "starting_structure": "a calculated one from the Alexandria database"}, "values": {"plasma_frequency_eV": 5.4, "rms_fermi_velocity_1e5_m_per_s": 6.72, "resistivity_times_mean_free_path_1e-16_ohm_m2": 12.4, "lowest_plasma_frequency_eV": 4.53, "highest_plasma_frequency_eV": 6.5, "resistivity_times_mean_free_path_along_best_axis_1e-16_ohm_m2": 9.3, "resistivity_times_mean_free_path_along_worst_axis_1e-16_ohm_m2": 15.4}, "ground_state": {"method": "r²SCAN", "program": "dft", "energy_above_hull_meV_per_atom": 28, "magnetic_order": "none"}, "notes_on_the_results": {"notes": ["The plasma frequency is 6.50 eV along c, 4.96 along a and 4.53 along b, with a root mean square of 5.40. On their own k-mesh, these sums have 0.46 states per eV and atom at the Fermi level.", "The resistivity times λ is 9.30 × 10⁻¹⁶ Ω m² along c, 14.4 along a and 15.4 along b, with a harmonic mean of 12.4."]}, "run_times": {"this_property": ["r²SCAN single point with band energies (8 atoms, 288 k-points, bands at 102 k-points): 19 s on 4 vCPUs (AMD EPYC).", "r²SCAN single point with band energies, 12 runs (8 atoms, 288 k-points): from 8 s (bands at 240 k-points) to 20 s (bands at 1,141 k-points) on 16 vCPUs (AMD EPYC), summing to 2.8 min.", "BoltzTraP2, band interpolation and Boltzmann transport, 4 runs (8 atoms): from 9 s (5 bands, 102 irreducible k-points) to 24 s (6 bands, 1,623 irreducible k-points) on 4 vCPUs (AMD EPYC), summing to 54 s.", "BoltzTraP2, band interpolation and Boltzmann transport (8 atoms, 6 bands, 4,564 irreducible k-points): 67 s on 32 vCPUs (AMD EPYC).", "Together these used 86 vCPU-minutes."]}}